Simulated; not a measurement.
{"formula": "Sr3GeN3", "space_group": "R-3", "property": "quasiparticle band gap", "method": {"name": "G₀W₀ from r²SCAN, without phonons or spin–orbit coupling, but for the values that name the coupling", "program": "dft", "known_error": "In our tests on 44 semiconductors without heavy atoms, none an oxide, G₀W₀ from r²SCAN missed the measured band gap by 0.15 eV on average, and was more often too wide."}, "notes": ["For the gap with spin–orbit coupling, each band edge is moved as the coupling moves it in r²SCAN.", "The DFT code gives the quasiparticle levels, and our own scripts extrapolate them in plane waves and k-points and interpolate them onto a denser mesh of k-points.", "Coordinates of k are in the reciprocal axes of the conventional cell."], "values": {"band_gap_eV": 0.94, "gap_type": "indirect", "valence_top_at": "near k = (0, 0, 0.62)", "conduction_bottom_at": "Γ", "least_direct_gap_eV": 1.23, "least_direct_gap_at": "near k = (0, 0, 0.47)", "numerical_error_eV": 0.07, "quasiparticle_weight_at_valence_top": 0.73, "quasiparticle_weight_at_conduction_bottom": 0.74, "gap_between_the_same_states_in_r²SCAN_eV": 0.43, "gap_between_the_same_states_with_bare_exchange_eV": 5.1, "band_gap_with_spin_orbit_eV": 0.94, "least_direct_gap_with_spin_orbit_eV": 1.23}, "structure": {"cell": {"a": 9.677, "c": 9.803}, "sites": [["Sr", "18f", 0.0504, 0.2801, 0.1723], ["Ge", "6c", 0, 0, 0.3698], ["N", "18f", 0.0408, 0.2051, 0.6927]], "relaxed_in": "r²SCAN", "starting_structure": "a calculated one from the Open Quantum Materials Database"}, "ground_state": {"method": "r²SCAN", "program": "dft", "energy_above_hull_meV_per_atom": 0, "band_gap_eV": 0.43, "magnetic_order": "none"}, "notes_on_the_results": {"notes": ["On 64 k-points, with the screening and the empty bands cut off at 100 eV, G₀W₀'s gap is an unconverged 0.67 eV. Extrapolating the mesh, from 27 and 64 points, changes that by −0.02 eV. Extrapolating the basis, by runs with harder PAW files and cutoffs of up to 260 eV on a coarser mesh, and by a remainder that is fitted to higher cutoffs in small cells, changes it by +0.28 eV. An edge lies between the mesh's points, where the correction is interpolated. The numerical error is about ±0.07 eV, mostly from the basis.", "Spin–orbit coupling changes r²SCAN's gap by under 0.02 eV."]}, "run_times": {"this_property": ["G₀W₀@r²SCAN quasiparticle energies with their ground state, 2 runs (14 atoms): 7 s (3×3×3 k-mesh, 661 bands, 100 eV screening cutoff) and 29 s (4 k-points, 2,582 bands, 260 eV screening cutoff) on 16 vCPUs (AMD EPYC).", "G₀W₀@r²SCAN quasiparticle energies with their ground state (14 atoms, 4×4×4 k-mesh, 661 bands, 100 eV screening cutoff): 20 s on 60 vCPUs (Intel Xeon).", "G₀W₀@r²SCAN quasiparticle energies with their ground state, 3 runs (14 atoms, 4 k-points): from 12 s (661 bands, 100 eV screening cutoff) to 48 s (1,334 bands, 165 eV screening cutoff) on 4 vCPUs (Intel Xeon), summing to 88 s.", "r²SCAN single point with band energies, 2 runs (14 atoms, 100 k-points): 14 s (bands at 1 k-point) and 17 s (bands at 15 k-points) on 4 vCPUs (Intel Xeon).", "r²SCAN+SOC single point with band energies (14 atoms, 81 k-points, with a search for the band edges over many further k-points): 19 s on 16 vCPUs (Intel Xeon).", "Together these used 43 vCPU-minutes."]}}